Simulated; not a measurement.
{"material": "amorphous SiO₂/largely crystalline HfO₂ with an oxide layer of 75% Lu and 25% Ge", "family": "dipole layers between amorphous silica and largely crystalline hafnia", "design": {"dopant": "Ge", "codopant": "Lu", "share": 75}, "added_cations_1e14_per_cm2": {"Ge": 1.81, "Lu": 5.44}, "method": "Learned potentials made this structure. NEP89 quenched the two films, and PET-MAD relaxed them, and then, with every mass set to 25 u, melted the middle of the stack at 5000 K, held it at 3200 K for 4.5 ps, cooled it to 1400 K in 9 ps and then to 100 K, and relaxed it. r²SCAN at 500 eV (PAW, Γ point, dipole correction) then relaxed it for up to 12 steps, towards 0.12 eV/Å. Atoms tagged 0 stayed where the potentials put them, and those tagged 2 moved as one body. The undoped stacks' and crystalline oxides' values were calculated beforehand in the DFT code, with the same PAW files. A threshold shift is the vacuum step of a blank, which is the same stack with a layer of HfO₂, less this stack's.", "check_against_measurements": "This method missed its check: for six elements, differences between mean shifts were 0.32 V off, where 0.25 was allowed and predicting no change gives 0.44. That supports a large change's direction, and not its size. The other quantities are unchecked. No measured shift was compared for Ge. No measured shift was compared for Lu.", "limits": "There is no silicon channel, gate metal or fixed charge, and the layer was put at the interface by hand. The potentials have no explicit long-range electrostatics. PET-MAD's energies favour large dipoles more than r²SCAN's do, so it probably exaggerates differences between layers. The slab's free faces can set its gap. The melt's height is fixed by an assumed volume for each oxide, which the added thickness mostly repeats.", "note": "This is one small glass. Its step scatters from glass to glass by 0.6 to 1.2 V, depending on the layer, so only the mean of many is a prediction. A state's shares are as the DFT code divides it among the atoms, and another division would give other shares.", "zero_of_the_shifts": "The blank only adds HfO₂ to HfO₂, which should shift nothing, yet its vacuum step lies 0.26 ± 0.05 V from that of the stack with no layer, for an unknown cause. So the zero of these shifts is unsure by about that much, and those from the blank were mostly more negative than the measured ones. This layer's mean shift is negative from the blank and positive from the stack with no layer, so the calculation doesn't show which way it moves a threshold.", "threshold_shift_of_all_cells_V": {"mean": -0.256, "standard_error": 0.082, "cells": 127, "mean_from_the_stack_with_no_layer": 0.015}, "left_out_of_the_mean_because": "the gap was under 0.2 eV", "r2SCAN": {"vacuum_step_hafnia_less_silica_eV": -1.011, "slab_gap_eV": 0.013, "highest_filled_state_shares": {"O": 0.89, "Si": 0.03, "Hf": 0.0, "Lu": 0.07, "Ge": 0.0}, "lowest_empty_state_shares": {"O": 0.93, "Si": 0.01, "Hf": 0.02, "Lu": 0.03, "Ge": 0.01}, "threshold_shift_V": -0.403, "largest_force_left_eV_per_angstrom": 0.114, "dopants": {"Ge": {"effective_coordination_number": 3.01, "oxygen_bond_angstrom": 1.78, "share_of_its_oxygens_on_Si": 0.33, "share_of_its_oxygens_on_Hf": 0.33}, "Lu": {"effective_coordination_number": 5.41, "oxygen_bond_angstrom": 2.203, "share_of_its_oxygens_on_Si": 0.48, "share_of_its_oxygens_on_Hf": 0.55}}, "Si_O_Si_bridges": 40, "oxygens_on_one_Si": 16, "O_O_bonds": 0}, "structure_from_the_learned_potentials": {"cell_angstrom": [10.5, 10.5, 29.0], "elements": "O O O O O Si Si O Si Si Si O Si Si O O O Si O Si Si O O Si Si Si O O O O O Si O O O O O O O O Si O O O Si O O O O O O O O Si O O O Si Si O Si Si Si O Si O Si O O O O O Hf O O O Hf O Hf O O O O O O O Hf O O O Hf Hf O O O O Hf O O O O O O Hf Hf O Hf O Hf O O Hf O O Hf Hf O O Hf O Hf O Hf O Hf O Hf O O Hf O Hf O O Hf O O O O O O O Hf Hf Lu O O O Ge O O Lu O Lu O O O Lu O Lu Lu O O Ge O", "tags": "101011000000111100101101001100010011001110100001010111001011010010110110211222221212112212212221212111111112222111222112211211122212121221211211111111111111111111111", "positions_angstrom": [[9.038, 7.363, 10.181], [6.463, 9.793, 5.243], [5.936, 2.067, 13.844], [7.145, 3.904, 5.624], [2.466, 4.11, 13.627], [9.264, 0.838, 8.974], [5.062, 9.721, 6.081], [4.737, 3.018, 6.167], [2.286, 0.317, 6.161], [1.471, 7.931, 7.43], [6.609, 5.971, 8.516], [3.157, 4.156, 7.897], [8.343, 4.954, 16.401], [8.401, 5.994, 10.832], [1.305, 8.098, 9.023], [9.22, 1.217, 14.331], [5.326, 6.929, 8.142], [5.747, 4.28, 6.359], [0.831, 6.277, 12.87], [3.699, 2.698, 7.357], [9.363, 8.803, 10.871], [5.0, 2.197, 11.196], [3.79, 0.089, 5.525], [5.149, 1.359, 12.644], [8.681, 3.822, 6.192], [6.807, 9.943, 8.51], [9.597, 10.02, 9.843], [3.359, 6.561, 12.741], [4.597, 8.189, 5.971], [6.177, 4.528, 7.91], [0.676, 4.201, 8.536], [3.76, 1.982, 10.049], [8.748, 3.639, 7.812], [8.982, 10.395, 5.304], [8.052, 9.065, 11.856], [6.912, 5.868, 10.096], [1.889, 9.407, 6.872], [8.011, 6.479, 7.795], [9.709, 2.207, 9.714], [7.611, 0.827, 8.882], [2.191, 4.402, 9.201], [4.516, 2.015, 8.576], [2.821, 9.01, 11.858], [9.978, 0.842, 7.52], [9.97, 1.032, 5.904], [5.452, 10.163, 7.62], [8.366, 7.775, 5.481], [2.626, 3.11, 10.132], [2.732, 6.909, 7.177], [10.492, 8.543, 11.952], [0.962, 0.732, 5.296], [3.083, 0.603, 10.465], [1.249, 0.642, 12.558], [2.182, 5.675, 13.502], [9.45, 2.54, 5.545], [2.49, 1.681, 7.034], [5.573, 7.989, 12.168], [7.912, 9.303, 5.822], [6.454, 9.139, 11.533], [6.366, 9.251, 9.91], [9.066, 6.73, 6.536], [4.957, 6.743, 13.08], [4.341, 6.862, 6.832], [4.889, 5.607, 5.927], [2.607, 0.062, 11.968], [9.337, 5.275, 5.854], [9.753, 3.72, 9.083], [6.19, 0.076, 12.341], [0.046, 7.358, 6.866], [2.362, 5.695, 10.05], [9.219, 4.721, 10.224], [7.828, 9.237, 7.456], [9.618, 9.381, 22.217], [2.303, 3.149, 18.904], [0.065, 2.173, 17.854], [0.231, 0.631, 21.938], [6.95, 7.631, 23.308], [5.798, 2.381, 23.747], [4.359, 2.379, 22.228], [2.99, 9.373, 23.69], [4.404, 2.743, 17.174], [0.546, 5.882, 23.753], [8.984, 10.305, 17.421], [5.799, 5.884, 23.747], [7.024, 6.254, 19.668], [8.914, 4.535, 17.89], [6.951, 4.132, 23.313], [2.989, 5.876, 23.701], [0.873, 0.021, 18.67], [0.232, 4.129, 21.941], [9.616, 2.381, 22.22], [0.755, 6.457, 16.328], [2.953, 0.63, 21.742], [5.479, 4.129, 21.931], [2.99, 2.372, 23.706], [3.779, 0.407, 18.133], [9.617, 5.881, 22.216], [9.167, 7.709, 17.626], [0.547, 2.378, 23.757], [9.341, 2.676, 19.994], [7.018, 8.71, 19.023], [5.27, 4.554, 15.235], [1.365, 7.701, 17.686], [4.211, 4.058, 18.927], [9.52, 0.721, 19.071], [4.405, 5.803, 20.008], [0.267, 9.221, 17.1], [5.48, 7.627, 21.922], [4.362, 5.877, 22.227], [2.956, 7.617, 21.742], [8.238, 2.385, 23.685], [5.356, 7.501, 19.283], [4.601, 2.388, 20.123], [1.122, 4.765, 17.273], [1.699, 7.626, 23.327], [1.697, 4.126, 23.333], [8.206, 4.131, 21.728], [4.631, 9.207, 20.102], [7.857, 4.436, 19.674], [8.206, 0.635, 21.728], [6.947, 0.632, 23.311], [9.569, 5.721, 20.047], [2.108, 1.345, 17.554], [8.238, 9.382, 23.678], [0.389, 3.828, 18.797], [2.021, 2.379, 15.831], [6.316, 2.35, 16.933], [2.954, 4.119, 21.749], [0.548, 9.379, 23.754], [4.363, 9.378, 22.219], [7.959, 8.945, 14.665], [1.699, 0.627, 23.329], [9.495, 5.592, 15.447], [0.234, 7.632, 21.933], [8.657, 7.63, 19.547], [5.799, 9.381, 23.741], [8.238, 5.885, 23.68], [6.778, 1.205, 18.545], [8.208, 7.629, 21.726], [6.679, 0.53, 15.974], [9.483, 9.4, 20.095], [5.477, 0.631, 21.926], [7.564, 0.326, 14.224], [5.127, 0.58, 19.483], [9.556, 7.453, 13.628], [5.409, 7.661, 17.281], [5.166, 7.162, 14.66], [6.315, 3.834, 18.539], [5.35, 6.145, 16.159], [7.558, 2.988, 12.023], [7.678, 3.564, 15.821], [0.81, 1.29, 14.45], [0.114, 8.146, 15.32], [3.18, 4.087, 15.699], [5.663, 5.39, 12.646], [8.358, 6.002, 12.431], [2.286, 6.101, 15.117], [1.758, 7.469, 11.013], [4.125, 5.42, 17.334], [7.367, 8.819, 16.802], [6.874, 4.135, 13.68], [1.364, 0.02, 16.072], [7.172, 6.105, 16.414], [6.901, 3.075, 10.455], [3.725, 0.769, 13.016]]}, "structure_after_r2SCAN": {"cell_angstrom": [10.5, 10.5, 29.0], "elements": "O O O O O Si Si O Si Si Si O Si Si O O O Si O Si Si O O Si Si Si O O O O O Si O O O O O O O O Si O O O Si O O O O O O O O Si O O O Si Si O Si Si Si O Si O Si O O O O O Hf O O O Hf O Hf O O O O O O O Hf O O O Hf Hf O O O O Hf O O O O O O Hf Hf O Hf O Hf O O Hf O O Hf Hf O O Hf O Hf O Hf O Hf O Hf O O Hf O Hf O O Hf O O O O O O O Hf Hf Lu O O O Ge O O Lu O Lu O O O Lu O Lu Lu O O Ge O", "tags": "101011000000111100101101001100010011001110100001010111001011010010110110211222221212112212212221212111111112222111222112211211122212121221211211111111111111111111111", "positions_angstrom": [[8.908, 7.418, 10.228], [6.463, 9.793, 5.243], [6.068, 1.978, 13.764], [7.145, 3.904, 5.624], [2.697, 3.987, 13.414], [9.313, 0.821, 8.99], [5.062, 9.721, 6.081], [4.737, 3.018, 6.167], [2.286, 0.317, 6.161], [1.471, 7.931, 7.43], [6.609, 5.971, 8.516], [3.157, 4.156, 7.897], [8.626, 4.76, 16.136], [8.386, 5.973, 10.8], [1.325, 8.067, 9.039], [9.388, 1.065, 14.098], [5.326, 6.929, 8.142], [5.747, 4.28, 6.359], [1.006, 6.12, 12.703], [3.699, 2.698, 7.357], [9.404, 8.823, 10.882], [5.014, 2.16, 11.183], [3.79, 0.089, 5.525], [5.164, 1.314, 12.632], [8.681, 3.822, 6.192], [6.807, 9.943, 8.51], [9.717, 10.004, 9.833], [3.528, 6.465, 12.55], [4.597, 8.189, 5.971], [6.177, 4.528, 7.91], [0.676, 4.201, 8.536], [3.777, 1.985, 10.044], [8.748, 3.639, 7.812], [8.982, 10.395, 5.304], [8.088, 9.293, 11.806], [6.901, 5.836, 10.093], [1.889, 9.407, 6.872], [8.011, 6.479, 7.795], [9.731, 2.208, 9.711], [7.648, 0.786, 8.949], [2.184, 4.371, 9.177], [4.516, 2.015, 8.576], [3.011, 8.97, 11.8], [9.978, 0.842, 7.52], [9.97, 1.032, 5.904], [5.452, 10.163, 7.62], [8.366, 7.775, 5.481], [2.635, 3.113, 10.146], [2.732, 6.909, 7.177], [10.531, 8.437, 11.925], [0.962, 0.732, 5.296], [3.129, 0.577, 10.392], [1.264, 0.504, 12.361], [2.376, 5.546, 13.322], [9.45, 2.54, 5.545], [2.49, 1.681, 7.034], [5.793, 7.807, 12.027], [7.912, 9.303, 5.822], [6.482, 9.104, 11.452], [6.358, 9.181, 9.854], [9.066, 6.73, 6.536], [5.114, 6.613, 12.93], [4.341, 6.862, 6.832], [4.889, 5.607, 5.927], [2.687, 0.01, 11.879], [9.337, 5.275, 5.854], [9.757, 3.711, 9.071], [6.071, -0.046, 12.285], [0.046, 7.358, 6.866], [2.397, 5.703, 9.972], [9.258, 4.76, 10.178], [7.828, 9.237, 7.456], [10.019, 9.175, 21.904], [2.698, 2.957, 18.626], [0.443, 1.997, 17.588], [0.632, 0.425, 21.624], [7.35, 7.424, 22.994], [6.199, 2.174, 23.434], [4.76, 2.173, 21.914], [3.391, 9.166, 23.376], [4.769, 2.615, 16.792], [0.947, 5.675, 23.44], [9.372, 10.157, 17.195], [6.2, 5.678, 23.434], [7.419, 6.043, 19.348], [9.265, 4.358, 17.587], [7.351, 3.925, 23.0], [3.39, 5.669, 23.388], [1.287, -0.147, 18.42], [0.632, 3.923, 21.627], [10.016, 2.175, 21.906], [1.006, 6.278, 16.182], [3.354, 0.423, 21.429], [5.88, 3.923, 21.618], [3.391, 2.165, 23.393], [4.249, 0.322, 17.796], [10.018, 5.675, 21.902], [9.476, 7.53, 17.312], [0.947, 2.172, 23.444], [9.731, 2.487, 19.713], [7.386, 8.547, 18.837], [5.473, 4.474, 14.926], [1.65, 7.498, 17.532], [4.607, 3.858, 18.665], [9.936, 0.538, 18.848], [4.808, 5.587, 19.734], [0.624, 9.048, 16.877], [5.881, 7.421, 21.608], [4.762, 5.671, 21.913], [3.357, 7.411, 21.428], [8.638, 2.178, 23.372], [5.748, 7.314, 19.051], [5.004, 2.182, 19.824], [1.518, 4.542, 16.985], [2.099, 7.42, 23.013], [2.098, 3.92, 23.02], [8.607, 3.925, 21.415], [4.952, 9.02, 19.801], [8.226, 4.228, 19.37], [8.607, 0.429, 21.414], [7.348, 0.425, 22.997], [9.971, 5.504, 19.733], [2.459, 1.154, 17.279], [8.638, 9.175, 23.364], [0.783, 3.645, 18.537], [2.312, 2.224, 15.606], [6.655, 2.09, 16.624], [3.355, 3.912, 21.436], [0.948, 9.172, 23.441], [4.764, 9.171, 21.906], [8.286, 8.754, 14.485], [2.1, 0.421, 23.015], [9.784, 5.393, 15.184], [0.635, 7.425, 21.619], [9.04, 7.422, 19.249], [6.2, 9.175, 23.427], [8.639, 5.678, 23.366], [7.159, 0.973, 18.233], [8.609, 7.422, 21.412], [6.968, 0.281, 15.674], [9.898, 9.177, 19.787], [5.878, 0.425, 21.612], [7.812, 0.085, 13.889], [5.547, 0.373, 19.224], [9.734, 7.216, 13.616], [5.775, 7.54, 17.06], [5.336, 7.056, 14.484], [6.686, 3.6, 18.242], [5.635, 6.064, 15.949], [7.669, 2.786, 11.827], [7.951, 3.368, 15.56], [0.994, 1.194, 14.284], [0.484, 7.959, 15.123], [3.383, 3.962, 15.492], [5.766, 5.197, 12.549], [8.394, 5.858, 12.404], [2.516, 5.977, 14.918], [1.852, 7.439, 11.027], [4.473, 5.263, 17.089], [7.684, 8.809, 16.613], [7.152, 3.981, 13.479], [1.677, -0.151, 15.814], [7.443, 5.882, 16.088], [6.889, 2.962, 10.313], [3.705, 0.78, 12.983]]}, "run_times": ["melt and quench of 2 cells with the learned potential PET-MAD, 64 runs (165 atoms): 2,014 to 6,081 s each on 4 vCPUs (AMD EPYC, Intel Xeon).", "r²SCAN relaxation, 128 runs (165 atoms): 111 to 1,196 s each on 16 vCPUs (AMD EPYC, Intel Xeon).", "HSE06 single point, 4 runs (165 atoms): 721 to 975 s each on 16 vCPUs (AMD EPYC, Intel Xeon)."]}